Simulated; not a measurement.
{"reaction": "[Fe(H₂O)₆]²⁺ + CH₂N₅⁻ ⇌ [Fe(CH₂N₅)(H₂O)₅]⁺ + H₂O", "what": "Binding of CH₂N₅⁻, to give Fe(II) with 1 × 5-aminotetrazolate, at a net charge of +1", "ligand": {"name": "5-aminotetrazolate", "as_a_neutral_molecule": "CH₃N₅", "SMILES_without_its_movable_protons,_and_with_its_donors_numbered": "Nc1[n-:1][n:2][n:3][n:4]1"}, "about": "An equilibrium in water at 25 °C and infinite dilution, of the sort that decides what wet etches, cleans and polishes dissolve and keep in solution. A complex here has one central atom, and is given in its lowest form found, with whatever number of bound waters that has. Ions and ligands are crossed to fill series, so many of these species would really precipitate, polymerise or react further, or form too slowly to be seen, and none of that is considered.", "series": ["Binding of CH₂N₅⁻, to give M(II) with 1 × 5-aminotetrazolate, at a net charge of +1", "Binding of L, with a charge of −1, to give Fe(II) with 1 × L, at a net charge of +1", "Binding of CH₂N₅⁻, to give Fe(II) with n × 5-aminotetrazolate, at a net charge of +2 − n"], "method": {"solvent": "There are two models of the water, both inside a continuum. The fuller one gives each solute 12 explicit outer waters, beyond any that are bound to its centre. The other has no outer waters. The continuum has no hydrogen bonds, and hydrates small or highly charged ions too weakly, so without outer waters a reaction that neutralises charge is often too favourable by many powers of ten.", "structures": "The learned potential OrbMol-v2, with a cheap continuum and corrections from DFT, searched the number of bound waters, the donors, the protons' places, the shape and the conformation. The lowest forms were then relaxed in B3LYP-D4 by PySCF, in C-PCM water with SMD's radii, with def2-SVP on H to F, def2-TZVP on heavier atoms (less the main groups' f functions), and diffuse functions on N, chalcogens and halogens. They were ranked by their free energy in ωB97M-V, the main method, less 8 kJ/mol for each bound water, which is our estimate of its gain from outer waters. The lowest was given outer waters, as were any close second and any likely form with one or two more bound waters, which may last only among outer ones. The lowest of those was then taken, by that method and the potential's vibrations, or by DFT's own where those were in doubt. It's used in every method. The model with no outer waters uses the form from which that cluster was begun, which needn't be its own lowest. Except under its clusters, a species is described below as it is with no outer waters.", "outer_waters": "The learned potential searched about 250 arrangements of the outer waters on that form, and B3LYP-D4 relaxed the whole of the likeliest cluster in which the solute keeps its protons and ligands. Its vibrations are from one-sided differences of DFT's forces, less the potential's estimate of their anharmonic error. A solute X has the chemical potential of X(H₂O)₁₂, less that of (H₂O)₁₂ at a twelfth of the liquid's concentration. One minimum so stands for the liquid's many arrangements. Bound waters may come off as it relaxes, which leaves more than 12 outer ones, and those further ones are subtracted at water's own chemical potential. The solute's conformation isn't searched again among the waters, so it may keep an inner hydrogen bond that they would really open. A free ligand, or an ion with only water's ligands, usually has the mean of two or three independent searches. Any CCSD(T) value with outer waters is ωB97M-V's, plus what CCSD(T) changes in the reaction without them, in which each proton is for this counted as H₃O⁺ less H₂O. There is none if a species has another form among the waters.", "free_energies": "All methods share the terms for nuclear motion: a rigid rotor with B3LYP-D4's unscaled harmonic vibrations, from differences of its forces, with Grimme's free-rotor entropy for modes under about 100 cm⁻¹. Small imaginary wavenumbers, which waters' nearly free turns often give, count as real. The terms include the spin's multiplicity and the symmetry number, which for a complex and its clusters is that of its donors on the nearest ideal polyhedron, halved if it's chiral and its ligand isn't. A linear complex has the whole molecule's, if that is larger. Other forms, conformers and orbital degeneracy aren't counted. Solutes are at 1 mol/L, and water is the pure liquid.", "energies": "Final energies are single points by PySCF, in the def2-TZVPD basis with density fitting, in SMD's continuum of water at 25 °C, with SMD18's radii for Br and I and at least 2 Å for each metal. Elements past Kr have def2's scalar-relativistic core potentials, and there is no other relativity, no spin–orbit coupling and no counterpoise correction. The second continuum is C-PCM, with 1.2 times the van der Waals radii (1.32 Å for H, and at least 2.4 Å for metals) and no surface tensions. The values in a vacuum are on the same structures. There most ions with two or more negative charges don't bind their last electrons, which only the basis holds in. Open shells are unrestricted. Several fillings of the centre's open shell were tried where its levels lie close.", "water": "With outer waters, a water molecule's chemical potential is the step from (H₂O)₁₂ to (H₂O)₁₃, by the means of about 16 searches of each. Without them, it's that of one molecule in the continuum, at 55.34 mol/L.", "properties": "Charges, spins and Wiberg's bond orders are of ωB97M-V's orbitals in SMD, in intrinsic atomic orbitals that are built on the free atoms' Hartree–Fock orbitals. The frontier levels are that calculation's too, where the lowest empty one is often a diffuse state, and the dipole is about the centre of mass.", "tests": "Of 464 species that were searched again with twice the starts, 13 came out over 14 kJ/mol lower with outer waters, which is 2.5 powers of ten in a constant, and 13 as much higher. The largest fall was 25 kJ/mol. Of 925 searches of outer waters on ions that had several, 1 ended over 25 kJ/mol above their middle one, or the lower of two. Such a stray is left out, but wouldn't be noticed in a complex with a ligand, which nearly always has only one. In 189 reactions with no outer waters, ωB97M-V/def2-QZVPPD was 2.9 kJ/mol from the main method on average (4.2% of their free energies' mean size). In 189 reactions with no outer waters, ωB97M-V by Psi4 was 0.9 kJ/mol from the main method on average (1.3% of their free energies' mean size).", "runs": "The runs below include those on rival forms, whose warnings needn't apply to the forms that are used."}, "free_energy's_parts_kJ_per_mol": {"ωB97M-V energy in a vacuum": -858.4, "ωB97M-V SMD solvation": 805.3, "B3LYP-D4 nuclear motion, with spin and symmetry": 29.3, "total with no outer waters": -23.8, "ωB97M-V change to the model with outer waters": 2.8, "total with 12 outer waters": -21.0}, "species": [{"species": "[Fe(H₂O)₆]²⁺", "spin": "quintet", "spins_tried": ["quintet"], "ωB97M-V_⟨S²⟩": 6.005, "coordination_number": 6, "shape": "octahedral", "bonds_to_the_centre": [{"donor": "H₂O", "B3LYP-D4_lengths_Å": [2.141, 2.148, 2.154, 2.154, 2.155, 2.157], "ωB97M-V_bond_orders": [0.17, 0.17, 0.16, 0.16, 0.16, 0.16]}], "ωB97M-V_charges_e": {"Fe": 1.45, "H₂O, on average": 0.09}, "ωB97M-V_spin_on_the_centre": 3.8, "most_positive_proton": {"on": "O", "ωB97M-V_charge_e": 0.437, "B3LYP-D4_bond_length_Å": 0.971}, "ωB97M-V_levels_eV": {"highest filled": -8.986, "lowest empty": 0.289}, "ωB97M-V_dipole_D": 6.34, "ωB97M-V_SMD_solvation_energy_kJ_per_mol": -913.9, "B3LYP-D4_zero_point_energy_kJ_per_mol": 380.4, "symmetry_number": 24, "searched": {"relaxations by the learned potential": 264, "constitutions ranked by DFT": 10, "forms that DFT began to relax": 6}, "other_forms": [{"form": "[Fe(H₂O)₅]²⁺", "spin": "quintet", "shape": "trigonal bipyramidal", "donors": {"H₂O": 5}}], "its_clusters_with_outer_waters": [{"hydrogen_bonds_given_to_the_outer_waters": 12, "hydrogen_bonds_taken_from_them": 2, "ωB97M-V_charge_on_them_e": 0.67, "B3LYP-D4_bonds_to_the_centre_Å": {"H₂O": [2.131, 2.146, 2.166, 2.175, 2.197, 2.209]}, "ωB97M-V_chemical_potential_less_that_with_no_outer_waters_kJ_per_mol": -25.3}, {"hydrogen_bonds_given_to_the_outer_waters": 11, "hydrogen_bonds_taken_from_them": 3, "ωB97M-V_charge_on_them_e": 0.6, "B3LYP-D4_bonds_to_the_centre_Å": {"H₂O": [2.154, 2.155, 2.157, 2.172, 2.178, 2.193]}, "ωB97M-V_chemical_potential_less_that_with_no_outer_waters_kJ_per_mol": -16.6}, {"hydrogen_bonds_given_to_the_outer_waters": 12, "hydrogen_bonds_taken_from_them": 3, "ωB97M-V_charge_on_them_e": 0.61, "B3LYP-D4_bonds_to_the_centre_Å": {"H₂O": [2.089, 2.152, 2.157, 2.18, 2.237, 2.241]}, "ωB97M-V_chemical_potential_less_that_with_no_outer_waters_kJ_per_mol": -15.1}]}, {"species": "CH₂N₅⁻", "spin": "singlet", "most_positive_proton": {"on": "N", "ωB97M-V_charge_e": 0.323, "B3LYP-D4_bond_length_Å": 1.018}, "ωB97M-V_most_negative_donor's_charge_e": -0.46, "ωB97M-V_levels_eV": {"highest filled": -8.246, "lowest empty": 1.527}, "ωB97M-V_dipole_D": 6.86, "ωB97M-V_SMD_solvation_energy_kJ_per_mol": -283.6, "B3LYP-D4_zero_point_energy_kJ_per_mol": 131.9, "symmetry_number": 1, "searched": {"relaxations by the learned potential": 176, "constitutions ranked by DFT": 1, "forms that DFT began to relax": 3}, "its_clusters_with_outer_waters": [{"hydrogen_bonds_given_to_the_outer_waters": 1, "hydrogen_bonds_taken_from_them": 5, "ωB97M-V_charge_on_them_e": -0.41, "ωB97M-V_chemical_potential_less_that_with_no_outer_waters_kJ_per_mol": 4.0}, {"hydrogen_bonds_given_to_the_outer_waters": 1, "hydrogen_bonds_taken_from_them": 6, "ωB97M-V_charge_on_them_e": -0.39, "ωB97M-V_chemical_potential_less_that_with_no_outer_waters_kJ_per_mol": 0.6}, {"hydrogen_bonds_given_to_the_outer_waters": 2, "hydrogen_bonds_taken_from_them": 6, "ωB97M-V_charge_on_them_e": -0.38, "ωB97M-V_chemical_potential_less_that_with_no_outer_waters_kJ_per_mol": 3.7}]}, {"species": "[Fe(CH₂N₅)(H₂O)₅]⁺", "spin": "quintet", "spins_tried": ["quintet"], "ωB97M-V_⟨S²⟩": 6.006, "coordination_number": 6, "shape": "octahedral", "opposite_each_other": ["H₂O and H₂O", "H₂O and H₂O", "H₂O and ring N (like atom 2) of CH₂N₅"], "bonds_to_the_centre": [{"donor": "ring N (like atom 2) of CH₂N₅", "B3LYP-D4_lengths_Å": [2.1], "ωB97M-V_bond_orders": [0.23]}, {"donor": "H₂O", "B3LYP-D4_lengths_Å": [2.149, 2.161, 2.173, 2.2, 2.202], "ωB97M-V_bond_orders": [0.16, 0.16, 0.15, 0.14, 0.14]}], "ωB97M-V_charges_e": {"Fe": 1.42, "CH₂N₅": -0.79, "H₂O, on average": 0.07}, "ωB97M-V_spin_on_the_centre": 3.79, "most_positive_proton": {"on": "O", "ωB97M-V_charge_e": 0.436, "B3LYP-D4_bond_length_Å": 0.971}, "ωB97M-V_levels_eV": {"highest filled": -8.708, "lowest empty": 0.477}, "ωB97M-V_dipole_D": 14.14, "ωB97M-V_SMD_solvation_energy_kJ_per_mol": -361.4, "B3LYP-D4_zero_point_energy_kJ_per_mol": 459.9, "symmetry_number": 4, "searched": {"relaxations by the learned potential": 660, "constitutions ranked by DFT": 92, "forms that DFT began to relax": 12}, "other_forms": [{"form": "[Fe(CH₂N₅)(H₂O)₅]⁺", "spin": "quintet", "shape": "octahedral", "donors": {"ring N (like atom 1) of CH₂N₅": 1, "H₂O": 5}}, {"form": "[Fe(CH₂N₅)(H₂O)₄]⁺", "spin": "quintet", "shape": "trigonal bipyramidal", "donors": {"ring N (like atom 2) of CH₂N₅": 1, "H₂O": 4}}], "B3LYP-D4_harmonic_wavenumbers_cm⁻¹": "73i 31 53 57 78 88 93 109 121 125 127 128 139 163 190 204 228 253 275 291 294 306 313 317 337 352 381 387 434 445 458 539 547 550 552 643 715 727 763 781 1055 1099 1107 1190 1248 1297 1465 1541 1571 1575 1579 1580 1586 1616 3534 3550 3632 3653 3745 3749 3754 3805 3806 3820 3824 3829", "B3LYP-D4_atoms_Å": "Fe 0.000 0.000 0.000; N -3.024 3.744 -2.503; C -2.419 3.033 -1.496; N -1.650 1.952 -1.681; N -1.232 1.642 -0.442; N -1.713 2.480 0.436; N -2.471 3.378 -0.191; H -3.197 3.221 -3.358; H -3.818 4.308 -2.213; O -0.174 0.624 2.102; O -0.080 -0.361 -2.170; O 1.790 1.205 -0.263; O -1.653 -1.370 0.244; O 1.313 -1.648 0.419; H 0.639 0.846 2.582; H -0.698 1.449 2.065; H -0.603 0.409 -2.486; H 0.751 -0.345 -2.670; H 2.582 0.876 0.192; H 1.713 2.139 -0.009; H -2.532 -0.965 0.160; H -1.678 -1.869 1.077; H 1.325 -2.015 1.318; H 1.281 -2.415 -0.176", "forms_compared_with_outer_waters": {"about": "Each is from its own search, and as DFT left it. Their free energies are by ωB97M-V and the learned potential's vibrations, and are unsure by about 10 kJ/mol. ", "forms": [{"form": "[Fe(CH₂N₅)(H₂O)₅]⁺", "spin": "quintet", "shape": "octahedral", "donors": {"ring N (like atom 2) of CH₂N₅": 1, "H₂O": 5}, "free_energy_kJ_per_mol": 0}, {"form": "[Fe(CH₂N₅)(H₂O)₅]⁺", "spin": "quintet", "shape": "octahedral", "donors": {"ring N (like atom 1) of CH₂N₅": 1, "H₂O": 5}, "free_energy_kJ_per_mol": 2}]}, "its_clusters_with_outer_waters": [{"hydrogen_bonds_given_to_the_outer_waters": 10, "hydrogen_bonds_taken_from_them": 5, "ωB97M-V_charge_on_them_e": 0.31, "B3LYP-D4_bonds_to_the_centre_Å": {"ring N (like atom 2) of CH₂N₅": [2.184], "H₂O": [2.135, 2.136, 2.158, 2.207, 2.224]}, "ωB97M-V_chemical_potential_less_that_with_no_outer_waters_kJ_per_mol": -22.5}], "the_first_cluster's_B3LYP-D4_atoms_Å": "Fe 0.000 0.000 0.000; N -2.986 4.607 -0.926; C -2.209 3.664 -0.330; N -1.814 2.514 -0.904; N -1.020 1.931 0.018; N -0.947 2.673 1.079; N -1.677 3.776 0.905; H -3.531 4.301 -1.727; H -3.445 5.290 -0.315; O 0.288 0.438 2.161; O -0.256 -0.428 -2.100; O 1.843 1.009 -0.383; O -1.876 -0.946 0.376; O 1.048 -1.918 0.306; H 1.231 0.397 2.479; H 0.004 1.376 2.209; H -0.418 0.348 -2.681; H 0.453 -0.965 -2.529; H 2.634 0.450 -0.226; H 1.936 1.418 -1.284; H -2.561 -0.586 -0.242; H -1.888 -1.928 0.269; H 0.741 -2.388 1.123; H 0.936 -2.588 -0.406; O 0.424 -3.980 -1.498; H -0.422 -4.000 -0.988; H 0.882 -4.806 -1.277; O -1.686 -3.688 0.221; H -2.468 -4.249 0.333; H -1.187 -3.731 1.074; O -1.136 -1.262 3.770; H -0.847 -1.144 4.687; H -0.652 -0.572 3.253; O 1.596 -2.107 -3.174; H 2.481 -1.943 -2.814; H 1.242 -2.855 -2.643; O 2.840 0.148 2.973; H 3.298 0.985 3.141; H 3.256 -0.216 2.156; O 1.963 2.228 -2.792; H 2.480 1.743 -3.454; H 1.031 2.184 -3.112; O -3.594 0.318 -1.339; H -3.047 1.136 -1.366; H -3.537 -0.050 -2.234; O -4.150 6.643 0.968; H -3.493 6.397 1.663; H -5.006 6.357 1.322; O -0.064 -3.297 2.371; H 0.425 -3.933 2.912; H -0.454 -2.629 2.997; O -2.141 5.824 2.672; H -1.929 5.038 2.091; H -2.448 5.448 3.510; O -0.715 1.966 -3.364; H -1.240 2.258 -2.573; H -1.253 2.153 -4.148; O 3.562 -0.921 0.546; H 4.318 -1.449 0.251; H 2.756 -1.483 0.438"}], "run_times": ["a search by a learned potential (OrbMol-v2, with a cheap continuum), with single points by B3LYP-D4 in C-PCM water in PySCF, 3 runs (3 to 22 atoms): 18 to 228 s each on 8 vCPUs (AMD EPYC).", "relaxation of the likeliest forms by B3LYP-D4 in C-PCM water, in PySCF, 4 runs (19 to 22 atoms): 256 to 1,075 s each on 8 vCPUs (AMD EPYC, Intel Xeon).", "a search by a learned potential (OrbMol-v2, with a cheap continuum), with single points and forces by B3LYP-D4 in C-PCM water in PySCF (22 atoms): 222 s on 8 vCPUs (AMD EPYC).", "relaxation of the likeliest forms by B3LYP-D4 in C-PCM water, in PySCF, 2 runs (3 to 8 atoms): 17 to 67 s each on 4 vCPUs (AMD EPYC).", "vibrations by B3LYP-D4 in C-PCM water, in PySCF, 2 runs (3 to 8 atoms): 5 to 66 s each on 4 vCPUs (AMD EPYC).", "def2-TZVPD single points in PySCF, in four functionals in SMD water, and in ωB97M-V also in C-PCM and a vacuum, 14 runs (3 to 24 atoms): 11 to 1,549 s each on 4 vCPUs (AMD EPYC, Intel Xeon).", "vibrations by B3LYP-D4 in C-PCM water, in PySCF, 6 runs (16 to 24 atoms): 232 to 1,222 s each on 16 vCPUs (AMD EPYC).", "a search of outer waters by a learned potential (OrbMol-v2, with a cheap continuum), 8 runs (44 to 60 atoms): 600 to 1,347 s each on 32 vCPUs (AMD EPYC, Intel Xeon).", "relaxation with outer waters by B3LYP-D4 in C-PCM water, in PySCF, 6 runs (44 to 55 atoms): 413 to 2,263 s each on 16 vCPUs (AMD EPYC, Intel Xeon).", "vibrations with outer waters by B3LYP-D4 in C-PCM water, in PySCF, 17 runs (44 to 60 atoms): 1,327 to 2,215 s each on 32 vCPUs (AMD EPYC, Intel Xeon).", "def2-TZVPD single points in PySCF, in three functionals in SMD water, 6 runs (44 to 55 atoms): 691 to 1,349 s each on 16 vCPUs (AMD EPYC, Intel Xeon).", "a search by a learned potential (OrbMol-v2, with a cheap continuum), with single points by B3LYP-D4 in C-PCM water in PySCF (27 atoms): 631 s on 16 vCPUs (AMD EPYC).", "relaxation of the likeliest forms by B3LYP-D4 in C-PCM water, in PySCF (27 atoms): 3,096 s on 16 vCPUs (AMD EPYC).", "a search by a learned potential (OrbMol-v2, with a cheap continuum), with single points and forces by B3LYP-D4 in C-PCM water in PySCF, 2 runs (24 to 27 atoms): 1,159 to 1,309 s each on 16 vCPUs (AMD EPYC).", "relaxation with outer waters by B3LYP-D4 in C-PCM water, in PySCF, 2 runs (60 atoms): 2,227 to 2,601 s each on 32 vCPUs (AMD EPYC, Intel Xeon).", "def2-TZVPD single points in PySCF, in three functionals in SMD water, 2 runs (60 atoms): 1,645 to 2,046 s each on 32 vCPUs (AMD EPYC, Intel Xeon)."]}